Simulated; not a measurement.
{"formula": "Nb2FeRuSb2", "space_group": "Pm", "property": "magnetic ground state among collinear orders", "method": {"name": "r²SCAN", "program": "dft", "known_error": "On insulators without a U in our tests, it told rightly whether a magnet has a net moment or is an antiferromagnet in 124 of 135, missed measured ordered moments by 0.4 μB on average, and gave an order to 9 of 22 that really have none. Its competing phases and elements may have used any of our builds. Put on one zero, their energies agreed within 0.13 meV per atom in nine of ten, but about one magnetic run in fifty ended in another state."}, "notes": ["The values leave out spin–orbit coupling.", "r²SCAN puts the magnetic metals Cr, Fe and Co too low in energy beside many of their compounds, so one that has been made can seem unstable, most of all where that element is among its competing phases."], "caution": "Some of these results are doubtful; see the notes after them.", "structure": {"cell": {"a": 7.414, "b": 4.271, "c": 14.187, "beta": 99.87}, "sites": [["Nb", "1a", 0, 0, 0], ["Nb", "1a", 0.2429, 0, 0.7509], ["Nb", "1a", 0.4916, 0, 0.5025], ["Nb", "1a", 0.7459, 0, 0.2431], ["Nb", "1b", 0.0042, 0.5, 0.5035], ["Nb", "1b", 0.2452, 0.5, 0.2435], ["Nb", "1b", 0.4999, 0.5, 0.0033], ["Nb", "1b", 0.757, 0.5, 0.7548], ["Fe", "1a", 0.1857, 0, 0.5649], ["Fe", "1a", 0.6863, 0, 0.0624], ["Fe", "1a", 0.9395, 0, 0.8155], ["Fe", "1b", 0.1859, 0.5, 0.061], ["Ru", "1a", 0.4324, 0, 0.3092], ["Ru", "1b", 0.4364, 0.5, 0.8149], ["Ru", "1b", 0.6864, 0.5, 0.5661], ["Ru", "1b", 0.9355, 0.5, 0.3096], ["Sb", "1a", 0.1233, 0, 0.3799], ["Sb", "1a", 0.3708, 0, 0.1189], ["Sb", "1a", 0.6331, 0, 0.879], ["Sb", "1a", 0.8816, 0, 0.6299], ["Sb", "1b", 0.1191, 0.5, 0.878], ["Sb", "1b", 0.3658, 0.5, 0.6254], ["Sb", "1b", 0.6234, 0.5, 0.3759], ["Sb", "1b", 0.8724, 0.5, 0.1187]], "relaxed_in": "r²SCAN", "starting_structure": "a calculated one from the Open Quantum Materials Database"}, "values": {"magnetic_order": "none", "kind_of_order_is_decided_in_this_method": true, "net_moment_μB_per_formula_unit": 0.0}, "ground_state": {"method": "r²SCAN", "program": "dft", "energy_above_hull_meV_per_atom": 15}, "notes_on_the_results": {"notes": ["No moments survive from a start with parallel spins.", "Without spin–orbit coupling, a narrow gap in r²SCAN of a compound of Sb, Te, Hg or Tl can be too wide as well as too narrow."]}}